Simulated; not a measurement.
{"formula": "TiV6W5", "space_group": "Immm", "property": "Bader charges", "method": {"name": "r²SCAN, with Bader's analysis of the density", "program": "our DFT code", "known_error": "In our tests on over 100 crystals, our DFT code's and VASP's mean charges of an element differed by 0.01 e in the median, and by about 0.3 e at most, in perchlorates, where our DFT code's match a calculation with all the electrons."}, "notes": ["Sites are numbered by element in the order of the structure's list, and are given only where an element's atoms differ by 0.05 e or more.", "A Bader charge is not an oxidation state: in a salt it's usually smaller, and in an alloy it also counts how the atoms share the space.", "Our own script averages the atoms' charges, and gives any maximum of the density on a bond between two like atoms of a non-metal or metalloid to those atoms.", "Electrons between the atoms, as in an electride, count as an atom's unless the density has a maximum there.", "The values leave out spin–orbit coupling."], "caution": "The crystal's structure or ground state is in some doubt; see the notes after the results.", "values": {"mean_charges_e": {"Ti": 1.1, "V": 0.62, "W": -0.97}, "charges_of_unlike_sites_e": {"V1": 0.56, "V2": 0.66, "W1": -1.09, "W2": -0.75, "W3": -1.14}, "mean_basin_volumes_Å3": {"Ti": 10.4, "V": 10.8, "W": 19.8}}, "structure": {"cell": {"a": 4.333, "b": 6.148, "c": 13.07}, "sites": [["Ti", "2a", 0, 0, 0], ["V", "4h", 0, 0.244, 0.5], ["V", "8l", 0, 0.2526, 0.1686], ["W", "2d", 0.5, 0, 0.5], ["W", "4i", 0, 0, 0.3325], ["W", "4j", 0.5, 0, 0.1635]], "relaxed_in": "r²SCAN", "starting_structure": "a calculated one from the Alexandria database"}, "ground_state": {"method": "r²SCAN", "program": "our DFT code", "energy_above_hull_meV_per_atom": 17, "magnetic_order": "ferromagnetic", "kind_of_order_is_decided_in_this_method": false}, "notes_on_the_results": {"notes": ["The remaining notes are on the crystal's structure and ground state.", "The magnetic order is undecided, since the lowest states are too close to rank with confidence. DFT often gives a metal weak moments that the real one lacks, so this one's may not be real."]}, "run_times": {"this_property": ["Our DFT code, r²SCAN single point with Bader charges (12 atoms, 480 k-points, spin-polarised): 69 s on 16 vCPUs (AMD EPYC)."]}}